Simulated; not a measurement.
{"series": "Selective deposition: Ru(acac)₂(CO)₂ [bis(acetylacetonato)dicarbonylruthenium], with no inhibitor, on two surfaces. The first is each member in turn, and the second is amorphous SiO₂ with 4.1 OH per nm²", "what_changes": "the first surface", "about": "These values are gathered from the members' own records, and the series may have further members that aren't given here. A pair of members is compared in the methods that have both. The methods disagree on it if two put it in opposite orders, each by more than any stated margin, and it's otherwise too close to tell if one is within that margin. Signs are counted likewise. A percentage is null where the mean size is within the margin. Agreement between methods doesn't show that they're right.", "quantities": [{"quantity": "log₁₀ of the precursor's uptake on the first surface over that on the second, at 250 °C", "methods_and_checks": ["Plane-wave PAW DFT, on periodic slabs. Learned potentials quenched any glass and proposed the poses and paths, and r²SCAN+rVV10 refined the lowest, so it gives the structures, bond lengths and charges. The other functionals' energies are single points on those structures, with hybrids only where the slab has a gap. A lower pose or path may exist, and only a few sorts of first reaction were searched. Rates are by transition-state theory, with the precursor at 10 Pa, and some vibrations only estimated. They can't exceed the collisions, so methods that reach that limit agree whatever their barriers. The precursor's uptake is how often an empty site gains it for at least a second. Where the bound molecule stays that long, every collision is assumed to count, less any that a calculated saddle before that state turns back. Otherwise it's the collisions times the chance of its likeliest reaction that leaves its central atom there. It has a range where a product can fall back or carry that atom off, or where the whole molecule, if it ignored its neighbours, would fill most sites but leaves within a second, as the further step that uses that state up takes a second or no time. Where r²SCAN+rVV10 has a by-product leave within that second, its calculated exit is the further step, and gives no range. A method that gives a member such a range has no value for it, so the tallies leave it out, and can overstate the agreement. An H that splits off on a metal is assumed not to return. rev-vdW-DF2 and optB88-vdW are close kin, so their agreement shows little. A star marks what is bound to the surface, and ·H a molecule or ligand that has taken up a hydrogen. This method's transition states missed our check against measurements: r²SCAN+rVV10 put 18 of 19, mostly of small molecules on silicon and metals, lower against the gas than experiments do, and was off by 0.38 eV on average (76% of their mean size, or 3.7 decades in a rate at 250 °C), and rev-vdW-DF2 by 0.30 eV (59%). A second check judged r²SCAN+rVV10's mean errors by pass marks that we fixed beforehand. Its measurements are mostly of small molecules, and its desorptions mostly of weakly bound ones, near 200 K. The 55 free-energy barriers to desorption from metals were 22% off, mostly too high, which passes, but is no better than guessing one value for all (rev-vdW-DF2 was 30% off, mostly too low, and misses). Without Au and Ag r²SCAN+rVV10's error is 32%, which would miss. The 31 on bare oxides and graphite were 18% off, which passes (rev-vdW-DF2 was 29% off, and misses). The 20 prefactors of desorption were 1.5 decades off, mostly too high, which only just passes, but is no better than guessing one value for all. The 16 free-energy barriers to a first reaction on metals were 26% off, mostly too low, which misses (rev-vdW-DF2 was 26% off, mostly too low, and misses). The 14 free-energy barriers to a layer's decomposition on metals were 51% off, mostly too high, which misses, and is no better than guessing one value for all (rev-vdW-DF2 was 50% off, and misses). The worst was four times too high, in a perfect layer that left its fragments no free site, and 3 more layers gave no value. The 10 chances that a precursor reacts at a collision were 4.2 decades off, too high in 8, which misses, and is no better than guessing one value for all (rev-vdW-DF2 was 4.0 decades off, too high in 8, and misses). About half of those references are our estimates from the dose that saturates a face, whereas the calculation is for its best site. The 12 chances that H₂ or CH₄ reacts at a collision with a metal were 1.6 decades off, too high in 12, which passes (rev-vdW-DF2 was 1.0 decades off, too high in 10, and passes). The 43 full layers' densities were 27% off, which misses. On metals the outcome was right for 42 of 43 molecules that react on heating, and 18 of 27 that leave whole, which misses. Another 5 of its slowest cases hadn't ended. No rate was checked for a precursor of Mo, Ru or Hf, on a native oxide, or for any precursor on a layer. Such calculations failed our test of whether they predict a measured selectivity. A kinetic rule, which we fixed beforehand, turned their energies into a call of growth on one surface, on the other, or with no selectivity. It was right for 22 of 50 published cases (44%), where always saying “no selectivity” is right for 25. Of the 25 selective cases it got 6 and had 3 backwards, and it called 9 of the other 25 selective. Where all the functionals agreed it was right for 19 of 38. On 24 further cases it got 11, as does that same guess. This tests the slabs, the energies and that rule together, and says nothing of any one energy's accuracy. The simpler comparisons of rates that are given here weren't tested themselves, and neither they nor the methods' agreement should be read as a forecast of whether or where a film grows. Each surface is one small, ideal patch, which is taken to stay as it is. A rate is that of the most reactive site that was found, however scarce, so a face with few such sites can seem as reactive as one with many. Steps, grain boundaries, dirt, later reactions, the precursor's decomposition in the gas and the growth of nuclei are left out, so a ratio of first steps' rates isn't a film's selectivity."], "members": [{"member": "Cu₂O(100) with 5.6 bridging OH per nm² (a model of copper's native oxide)", "note": "By r²SCAN+rVV10, on oxidised Cu the precursor is taken up by reacting (O–H* + Ru(acac)₂(CO)₂ → O–Ru(acac)(CO)₂* + Hacac), at very roughly 10^-5 s⁻¹. On oxidised Cu the top is approximate, so the rate is rough. On oxidised Cu part of that reaction's way has no calculated top, so the rate may be too high. On SiO₂ the precursor is taken up by reacting (O–H* + Ru(acac)₂(CO)₂ → O–Ru(acac)(CO)₂* + Hacac), at very roughly 10^-2 s⁻¹. On SiO₂ the top is approximate, so the rate is rough. On SiO₂ part of that reaction's way has no calculated top, so the rate may be too high. Its calculated uptake is at least tenfold faster on SiO₂ by all 4 methods. Its binding on oxidised Cu has these doubts. D3's coefficients for Ru switch near these structures, by a step of about 0.13 eV for each such atom, so HSE06-D3(BJ)'s values are less sure. Its reaction on oxidised Cu has these doubts. Its saddle is DFT's version of a proposed path's top, and wasn't joined to the reactants and the product, so a higher one may lie on the way. Its binding on SiO₂ has these doubts. D3's coefficients for Ru switch near these structures, by a step of about 0.09 eV for each such atom, so HSE06-D3(BJ)'s values are less sure. Its reaction on SiO₂ has these doubts. Its top is the highest structure on the lowest way through all that DFT's search calculated, and may be no true saddle. Its rate, and any one energy for its whole equation, let the by-product leave as the product takes its settled form, which has more bonds to the face. No barrier to that was searched for, so the rate is an upper limit. On its path the molecule comes near its periodic image, so the values include that contact.", "r²SCAN+rVV10": -2.8, "rev-vdW-DF2": -5.0, "optB88-vdW": -5.2, "HSE06-D3(BJ)": -3.0}, {"member": "Si(100)-(2×1), with one H on each dimer atom", "note": "By r²SCAN+rVV10, on H-terminated Si the precursor is taken up by reacting (Si–H* + Ru(acac)₂(CO)₂ → Si–Ru(acac)(CO)₂* + Hacac), at under 10^-10 s⁻¹. On H-terminated Si that reaction may have an easier way than the one that is given, so the rate may be too low. On SiO₂ the precursor is taken up by reacting (O–H* + Ru(acac)₂(CO)₂ → O–Ru(acac)(CO)₂* + Hacac), at very roughly 10^-2 s⁻¹. On SiO₂ the top is approximate, so the rate is rough. On SiO₂ part of that reaction's way has no calculated top, so the rate may be too high. Its calculated uptake is at least tenfold faster on SiO₂ by all 5 methods. Its binding on H-terminated Si has these doubts. D3's coefficients for Ru switch near these structures, by a step of about 0.11 eV for each such atom, so HSE06-D3(BJ)'s values are less sure. Its reaction on H-terminated Si has these doubts. Its saddle is very loose, or another motion's. Its binding on SiO₂ has these doubts. D3's coefficients for Ru switch near these structures, by a step of about 0.09 eV for each such atom, so HSE06-D3(BJ)'s values are less sure. Its reaction on SiO₂ has these doubts. Its top is the highest structure on the lowest way through all that DFT's search calculated, and may be no true saddle. Its rate, and any one energy for its whole equation, let the by-product leave as the product takes its settled form, which has more bonds to the face. No barrier to that was searched for, so the rate is an upper limit. On its path the molecule comes near its periodic image, so the values include that contact. Our H-terminated Si(100) is taken to keep all its H, but a dimer's loss of H₂ costs only 2.2 eV on average in r²SCAN+rVV10. So a hot face has some bare dimers, whose reactions are left out, and can outweigh those that are given.", "r²SCAN+rVV10": -9.3, "rev-vdW-DF2": -8.5, "optB88-vdW": -9.6, "HSE06-D3(BJ)": -10.1, "ωB97M-V": -8.7}, {"member": "a disordered RuO₂ layer on Ru(0001), with 3.8 OH per nm² (a model of ruthenium's native oxide)", "note": "By r²SCAN+rVV10, on oxidised Ru the precursor is taken up by reacting (Ru(acac)₂(CO)₂ → Ru(acac)₂(CO)* + CO), at about 10^-2 s⁻¹, or at about 10^1 s⁻¹ if the product of another path (Ru(acac)₂(CO)₂ → RuC₁₂H₁₄O₆*, with new covalent bonds), which can fall back, is used up at once. On oxidised Ru that reaction may have an easier way than the one that is given, so the rate may be too low. On SiO₂ the precursor is taken up by reacting (O–H* + Ru(acac)₂(CO)₂ → O–Ru(acac)(CO)₂* + Hacac), at very roughly 10^-2 s⁻¹. On SiO₂ the top is approximate, so the rate is rough. On SiO₂ part of that reaction's way has no calculated top, so the rate may be too high. Its calculated uptake is left undecided between the two by all 3 methods. Its binding on oxidised Ru has these doubts. The lowest pose, at -1.78 eV in r²SCAN+rVV10, has one of the molecule's own bonds open. It isn't taken as the bound molecule, as a reaction's path opens such a bond on its way. That can be easy, and a molecule that settles in that pose is held more firmly, and may face higher barriers, than is given. Its reaction on oxidised Ru has these doubts. Another proposed path, which might be lower, came to nothing in DFT. Its binding on SiO₂ has these doubts. D3's coefficients for Ru switch near these structures, by a step of about 0.09 eV for each such atom, so HSE06-D3(BJ)'s values are less sure. Its reaction on SiO₂ has these doubts. Its top is the highest structure on the lowest way through all that DFT's search calculated, and may be no true saddle. Its rate, and any one energy for its whole equation, let the by-product leave as the product takes its settled form, which has more bonds to the face. No barrier to that was searched for, so the rate is an upper limit. On its path the molecule comes near its periodic image, so the values include that contact."}, {"member": "amorphous Si₃N₄ with 4.3 NH₂ and 4.3 NH per nm²", "note": "By r²SCAN+rVV10, on Si₃N₄ the precursor is taken up by reacting (N–H* + Ru(acac)₂(CO)₂ → N–Ru(acac)(CO)₂* + Hacac), at about 10^-8 s⁻¹. On Si₃N₄ that reaction may have an easier way than the one that is given, so the rate may be too low. On SiO₂ the precursor is taken up by reacting (O–H* + Ru(acac)₂(CO)₂ → O–Ru(acac)(CO)₂* + Hacac), at very roughly 10^-2 s⁻¹. On SiO₂ the top is approximate, so the rate is rough. On SiO₂ part of that reaction's way has no calculated top, so the rate may be too high. Its calculated uptake is at least tenfold faster on SiO₂ by all 5 methods. Its binding on Si₃N₄ has these doubts. D3's coefficients for Ru switch near these structures, by a step of about 0.10 eV for each such atom, so HSE06-D3(BJ)'s values are less sure. Its reaction on Si₃N₄ has these doubts. Its saddle is very loose, or another motion's. Its binding on SiO₂ has these doubts. D3's coefficients for Ru switch near these structures, by a step of about 0.09 eV for each such atom, so HSE06-D3(BJ)'s values are less sure. Its reaction on SiO₂ has these doubts. Its top is the highest structure on the lowest way through all that DFT's search calculated, and may be no true saddle. Its rate, and any one energy for its whole equation, let the by-product leave as the product takes its settled form, which has more bonds to the face. No barrier to that was searched for, so the rate is an upper limit. On its path the molecule comes near its periodic image, so the values include that contact.", "r²SCAN+rVV10": -5.9, "rev-vdW-DF2": -5.5, "optB88-vdW": -6.7, "HSE06-D3(BJ)": -5.3}, {"member": "amorphous WO₃ with 4.1 OH per nm² (a model of tungsten's native oxide)", "note": "By r²SCAN+rVV10, on oxidised W the precursor is taken up by reacting (O–H* + Ru(acac)₂(CO)₂ → O–Ru(acac)(CO)₂* + Hacac), at about 10^0 s⁻¹. On oxidised W part of that reaction's way has no calculated top, so the rate may be too high. On SiO₂ the precursor is taken up by reacting (O–H* + Ru(acac)₂(CO)₂ → O–Ru(acac)(CO)₂* + Hacac), at very roughly 10^-2 s⁻¹. On SiO₂ the top is approximate, so the rate is rough. On SiO₂ part of that reaction's way has no calculated top, so the rate may be too high. Its calculated uptake is at least tenfold faster on oxidised W by r²SCAN+rVV10 and HSE06-D3(BJ), but within tenfold on the two by rev-vdW-DF2 and optB88-vdW. It's over 1 s⁻¹ on both by optB88-vdW. Its binding on oxidised W has these doubts. D3's coefficients for W switch near these structures, by a step of about 0.13 eV for each such atom, so HSE06-D3(BJ)'s values are less sure. Its reaction on oxidised W has these doubts. A stretch of its way has no located saddle, and a higher one may lie there. One of its bonds parts where no saddle was located, so its saddle is that of another stage. Its binding on SiO₂ has these doubts. D3's coefficients for Ru switch near these structures, by a step of about 0.09 eV for each such atom, so HSE06-D3(BJ)'s values are less sure. Its reaction on SiO₂ has these doubts. Its top is the highest structure on the lowest way through all that DFT's search calculated, and may be no true saddle. Its rate, and any one energy for its whole equation, let the by-product leave as the product takes its settled form, which has more bonds to the face. No barrier to that was searched for, so the rate is an upper limit. On its path the molecule comes near its periodic image, so the values include that contact.", "r²SCAN+rVV10": 1.8, "rev-vdW-DF2": 0.2, "optB88-vdW": 0.4, "HSE06-D3(BJ)": 3.2}, {"member": "bare C54-TiSi₂(001)", "note": "By r²SCAN+rVV10, on TiSi₂(001) the precursor binds by 4.5 eV and stays, and is assumed to be taken up at every collision, which is an upper limit, as any barrier on its way in is left out. On TiSi₂(001) its bound state already has a bond far longer than in the gas, and so is partly reacted. On TiSi₂(001) the face has to rearrange to reach its bound state. On SiO₂ the precursor is taken up by reacting (O–H* + Ru(acac)₂(CO)₂ → O–Ru(acac)(CO)₂* + Hacac), at very roughly 10^-2 s⁻¹. On SiO₂ the top is approximate, so the rate is rough. On SiO₂ part of that reaction's way has no calculated top, so the rate may be too high. Its calculated uptake is at least tenfold faster on TiSi₂(001) by all 3 methods. It's over 1 s⁻¹ on both by optB88-vdW. Its binding on TiSi₂(001) has these doubts. The face has rearranged under the bound molecule, in that 1 of its Si–Si bonds parted. The binding includes that, and no barrier to it was searched for. The bound molecule has a bond far longer than in the gas (Ru–O, by 92%), so it's only loosely called whole. Its binding, and the barriers that count from it, are those of a molecule that has already opened or partly come apart. Its binding on SiO₂ has these doubts. D3's coefficients for Ru switch near these structures, by a step of about 0.09 eV for each such atom, so HSE06-D3(BJ)'s values are less sure. Its reaction on SiO₂ has these doubts. Its top is the highest structure on the lowest way through all that DFT's search calculated, and may be no true saddle. Its rate, and any one energy for its whole equation, let the by-product leave as the product takes its settled form, which has more bonds to the face. No barrier to that was searched for, so the rate is an upper limit. On its path the molecule comes near its periodic image, so the values include that contact.", "r²SCAN+rVV10": 6.3, "rev-vdW-DF2": 7.0, "optB88-vdW": 3.4}, {"member": "bare Co(0001)", "note": "By r²SCAN+rVV10, on Co(0001) the precursor binds by 2.3 eV and stays, and is assumed to be taken up at every collision, which is an upper limit, as any barrier on its way in is left out. On Co(0001) its bound state already has a bond far longer than in the gas, and so is partly reacted. On SiO₂ the precursor is taken up by reacting (O–H* + Ru(acac)₂(CO)₂ → O–Ru(acac)(CO)₂* + Hacac), at very roughly 10^-2 s⁻¹. On SiO₂ the top is approximate, so the rate is rough. On SiO₂ part of that reaction's way has no calculated top, so the rate may be too high. Its calculated uptake is at least tenfold faster on Co(0001) by all 3 methods. It's over 1 s⁻¹ on both by optB88-vdW. Its binding on Co(0001) has these doubts. The bound molecule comes within 2.4 Å of its periodic image, so its energy includes that contact. The bound molecule has a bond far longer than in the gas (Ru–O, by 110%), so it's only loosely called whole. Its binding, and the barriers that count from it, are those of a molecule that has already opened or partly come apart. Its binding on SiO₂ has these doubts. D3's coefficients for Ru switch near these structures, by a step of about 0.09 eV for each such atom, so HSE06-D3(BJ)'s values are less sure. Its reaction on SiO₂ has these doubts. Its top is the highest structure on the lowest way through all that DFT's search calculated, and may be no true saddle. Its rate, and any one energy for its whole equation, let the by-product leave as the product takes its settled form, which has more bonds to the face. No barrier to that was searched for, so the rate is an upper limit. On its path the molecule comes near its periodic image, so the values include that contact.", "r²SCAN+rVV10": 6.3, "rev-vdW-DF2": 7.0, "optB88-vdW": 3.4}, {"member": "bare Mo(110)", "note": "By r²SCAN+rVV10, on Mo(110) the precursor binds by 5.6 eV and stays, and is assumed to be taken up at every collision, which is an upper limit, as any barrier on its way in is left out. On Mo(110) its bound state already has a bond far longer than in the gas, and so is partly reacted. On SiO₂ the precursor is taken up by reacting (O–H* + Ru(acac)₂(CO)₂ → O–Ru(acac)(CO)₂* + Hacac), at very roughly 10^-2 s⁻¹. On SiO₂ the top is approximate, so the rate is rough. On SiO₂ part of that reaction's way has no calculated top, so the rate may be too high. Its calculated uptake is at least tenfold faster on Mo(110) by all 3 methods. It's over 1 s⁻¹ on both by optB88-vdW. Its binding on Mo(110) has these doubts. The bound molecule has a bond far longer than in the gas (Ru–O, by 51%), so it's only loosely called whole. Its binding, and the barriers that count from it, are those of a molecule that has already opened or partly come apart. Its binding on SiO₂ has these doubts. D3's coefficients for Ru switch near these structures, by a step of about 0.09 eV for each such atom, so HSE06-D3(BJ)'s values are less sure. Its reaction on SiO₂ has these doubts. Its top is the highest structure on the lowest way through all that DFT's search calculated, and may be no true saddle. Its rate, and any one energy for its whole equation, let the by-product leave as the product takes its settled form, which has more bonds to the face. No barrier to that was searched for, so the rate is an upper limit. On its path the molecule comes near its periodic image, so the values include that contact.", "r²SCAN+rVV10": 6.3, "rev-vdW-DF2": 7.0, "optB88-vdW": 3.4}, {"member": "bare Pt(111)", "note": "By r²SCAN+rVV10, on Pt(111) the precursor binds by 3.1 eV and stays, and is assumed to be taken up at every collision, which is an upper limit, as any barrier on its way in is left out. On Pt(111) its bound state already has a bond far longer than in the gas, and so is partly reacted. On SiO₂ the precursor is taken up by reacting (O–H* + Ru(acac)₂(CO)₂ → O–Ru(acac)(CO)₂* + Hacac), at very roughly 10^-2 s⁻¹. On SiO₂ the top is approximate, so the rate is rough. On SiO₂ part of that reaction's way has no calculated top, so the rate may be too high. Its calculated uptake is at least tenfold faster on Pt(111) by all 3 methods. It's over 1 s⁻¹ on both by optB88-vdW. Its binding on Pt(111) has these doubts. The bound molecule has a bond far longer than in the gas (Ru–O, by 115%), so it's only loosely called whole. Its binding, and the barriers that count from it, are those of a molecule that has already opened or partly come apart. Its binding on SiO₂ has these doubts. D3's coefficients for Ru switch near these structures, by a step of about 0.09 eV for each such atom, so HSE06-D3(BJ)'s values are less sure. Its reaction on SiO₂ has these doubts. Its top is the highest structure on the lowest way through all that DFT's search calculated, and may be no true saddle. Its rate, and any one energy for its whole equation, let the by-product leave as the product takes its settled form, which has more bonds to the face. No barrier to that was searched for, so the rate is an upper limit. On its path the molecule comes near its periodic image, so the values include that contact.", "r²SCAN+rVV10": 6.3, "rev-vdW-DF2": 7.0, "optB88-vdW": 3.4}, {"member": "bare Ru(0001)", "note": "By r²SCAN+rVV10, on Ru(0001) the precursor binds by 4.3 eV and stays, and is assumed to be taken up at every collision, which is an upper limit, as any barrier on its way in is left out. On Ru(0001) its bound state already has a bond far longer than in the gas, and so is partly reacted. On SiO₂ the precursor is taken up by reacting (O–H* + Ru(acac)₂(CO)₂ → O–Ru(acac)(CO)₂* + Hacac), at very roughly 10^-2 s⁻¹. On SiO₂ the top is approximate, so the rate is rough. On SiO₂ part of that reaction's way has no calculated top, so the rate may be too high. Its calculated uptake is at least tenfold faster on Ru(0001) by all 3 methods. It's over 1 s⁻¹ on both by optB88-vdW. Its binding on Ru(0001) has these doubts. The bound molecule has a bond far longer than in the gas (Ru–O, by 116%), so it's only loosely called whole. Its binding, and the barriers that count from it, are those of a molecule that has already opened or partly come apart. Its binding on SiO₂ has these doubts. D3's coefficients for Ru switch near these structures, by a step of about 0.09 eV for each such atom, so HSE06-D3(BJ)'s values are less sure. Its reaction on SiO₂ has these doubts. Its top is the highest structure on the lowest way through all that DFT's search calculated, and may be no true saddle. Its rate, and any one energy for its whole equation, let the by-product leave as the product takes its settled form, which has more bonds to the face. No barrier to that was searched for, so the rate is an upper limit. On its path the molecule comes near its periodic image, so the values include that contact.", "r²SCAN+rVV10": 6.3, "rev-vdW-DF2": 7.0, "optB88-vdW": 3.4}, {"member": "bare TiN(100)", "note": "By r²SCAN+rVV10, on TiN(100) the precursor binds by 3.7 eV and stays, and is assumed to be taken up at every collision, which is an upper limit, as any barrier on its way in is left out. On TiN(100) its bound state already has a bond far longer than in the gas, and so is partly reacted. On SiO₂ the precursor is taken up by reacting (O–H* + Ru(acac)₂(CO)₂ → O–Ru(acac)(CO)₂* + Hacac), at very roughly 10^-2 s⁻¹. On SiO₂ the top is approximate, so the rate is rough. On SiO₂ part of that reaction's way has no calculated top, so the rate may be too high. Its calculated uptake is at least tenfold faster on TiN(100) by all 3 methods. It's over 1 s⁻¹ on both by optB88-vdW. Its binding on TiN(100) has these doubts. The bound molecule has a bond far longer than in the gas (Ru–O, by 87%), so it's only loosely called whole. Its binding, and the barriers that count from it, are those of a molecule that has already opened or partly come apart. Its binding on SiO₂ has these doubts. D3's coefficients for Ru switch near these structures, by a step of about 0.09 eV for each such atom, so HSE06-D3(BJ)'s values are less sure. Its reaction on SiO₂ has these doubts. Its top is the highest structure on the lowest way through all that DFT's search calculated, and may be no true saddle. Its rate, and any one energy for its whole equation, let the by-product leave as the product takes its settled form, which has more bonds to the face. No barrier to that was searched for, so the rate is an upper limit. On its path the molecule comes near its periodic image, so the values include that contact.", "r²SCAN+rVV10": 6.3, "rev-vdW-DF2": 7.0, "optB88-vdW": 3.4}, {"member": "bare W(110)", "note": "By r²SCAN+rVV10, on W(110) the precursor binds by 6.0 eV and stays, and is assumed to be taken up at every collision, which is an upper limit, as any barrier on its way in is left out. On W(110) its bound state already has a bond far longer than in the gas, and so is partly reacted. On SiO₂ the precursor is taken up by reacting (O–H* + Ru(acac)₂(CO)₂ → O–Ru(acac)(CO)₂* + Hacac), at very roughly 10^-2 s⁻¹. On SiO₂ the top is approximate, so the rate is rough. On SiO₂ part of that reaction's way has no calculated top, so the rate may be too high. Its calculated uptake is at least tenfold faster on W(110) by all 3 methods. It's over 1 s⁻¹ on both by optB88-vdW. Its binding on W(110) has these doubts. The bound molecule comes within 2.6 Å of its periodic image, so its energy includes that contact. The bound molecule has a bond far longer than in the gas (Ru–O, by 78%), so it's only loosely called whole. Its binding, and the barriers that count from it, are those of a molecule that has already opened or partly come apart. Its binding on SiO₂ has these doubts. D3's coefficients for Ru switch near these structures, by a step of about 0.09 eV for each such atom, so HSE06-D3(BJ)'s values are less sure. Its reaction on SiO₂ has these doubts. Its top is the highest structure on the lowest way through all that DFT's search calculated, and may be no true saddle. Its rate, and any one energy for its whole equation, let the by-product leave as the product takes its settled form, which has more bonds to the face. No barrier to that was searched for, so the rate is an upper limit. On its path the molecule comes near its periodic image, so the values include that contact.", "r²SCAN+rVV10": 6.3, "rev-vdW-DF2": 7.0, "optB88-vdW": 3.4}, {"member": "bare cubic TaN(100), distorted", "note": "By r²SCAN+rVV10, on TaN(100) the precursor binds by 4.8 eV and stays, and is assumed to be taken up at every collision, which is an upper limit, as any barrier on its way in is left out. On TaN(100) its bound state already has a bond far longer than in the gas, and so is partly reacted. On SiO₂ the precursor is taken up by reacting (O–H* + Ru(acac)₂(CO)₂ → O–Ru(acac)(CO)₂* + Hacac), at very roughly 10^-2 s⁻¹. On SiO₂ the top is approximate, so the rate is rough. On SiO₂ part of that reaction's way has no calculated top, so the rate may be too high. Its calculated uptake is at least tenfold faster on TaN(100) by all 3 methods. It's over 1 s⁻¹ on both by optB88-vdW. Its binding on TaN(100) has these doubts. The bound molecule has a bond far longer than in the gas (Ru–O, by 82%), so it's only loosely called whole. Its binding, and the barriers that count from it, are those of a molecule that has already opened or partly come apart. The single point of the bound molecule has a force of 0.54 eV/Å, where the run that made its structure had 0.03. That run had no spin, and the single point has moments. Its binding on SiO₂ has these doubts. D3's coefficients for Ru switch near these structures, by a step of about 0.09 eV for each such atom, so HSE06-D3(BJ)'s values are less sure. Its reaction on SiO₂ has these doubts. Its top is the highest structure on the lowest way through all that DFT's search calculated, and may be no true saddle. Its rate, and any one energy for its whole equation, let the by-product leave as the product takes its settled form, which has more bonds to the face. No barrier to that was searched for, so the rate is an upper limit. On its path the molecule comes near its periodic image, so the values include that contact. Our TaN(100) has only three planes, which may be too few. ", "r²SCAN+rVV10": 6.3, "rev-vdW-DF2": 7.0, "optB88-vdW": 3.4}, {"member": "wurtzite CoO(0001) with 5.7 bridging OH per nm² (a model of cobalt's native oxide)", "note": "By r²SCAN+rVV10, on oxidised Co the precursor is taken up by reacting (Ru(acac)₂(CO)₂ → Ru(acac)(CO)₂* + acac*), at about 10^-3 s⁻¹, or at about 10^3 s⁻¹ if the product of another path (Ru(acac)₂(CO)₂ → RuC₁₂H₁₄O₆*, with new covalent bonds), which can fall back, is used up at once. On oxidised Co that reaction may have an easier way than the one that is given, so the rate may be too low. On SiO₂ the precursor is taken up by reacting (O–H* + Ru(acac)₂(CO)₂ → O–Ru(acac)(CO)₂* + Hacac), at very roughly 10^-2 s⁻¹. On SiO₂ the top is approximate, so the rate is rough. On SiO₂ part of that reaction's way has no calculated top, so the rate may be too high. Its calculated uptake is left undecided between the two by all 4 methods. Its binding on oxidised Co has these doubts. The lowest pose, at -1.67 eV in r²SCAN+rVV10, has one of the molecule's own bonds open. It isn't taken as the bound molecule, as a reaction's path opens such a bond on its way. That can be easy, and a molecule that settles in that pose is held more firmly, and may face higher barriers, than is given. D3's coefficients for Ru switch near these structures, by a step of about 0.12 eV for each such atom, so HSE06-D3(BJ)'s values are less sure. Its reaction on oxidised Co has these doubts. Another proposed path, which might be lower, came to nothing in DFT. The total spin changes on its way, and that crossing wasn't calculated. Its saddle is very loose, or another motion's. Its reaction energy is that of a lower form of the product, to which no way was calculated. Its binding on SiO₂ has these doubts. D3's coefficients for Ru switch near these structures, by a step of about 0.09 eV for each such atom, so HSE06-D3(BJ)'s values are less sure. Its reaction on SiO₂ has these doubts. Its top is the highest structure on the lowest way through all that DFT's search calculated, and may be no true saddle. Its rate, and any one energy for its whole equation, let the by-product leave as the product takes its settled form, which has more bonds to the face. No barrier to that was searched for, so the rate is an upper limit. On its path the molecule comes near its periodic image, so the values include that contact. On the cobalt oxide, rev-vdW-DF2 and optB88-vdW nearly close the slab's gap (to 0.1 and 0.2 eV, against 0.9 in r²SCAN+rVV10 and 2.6 in HSE06-D3(BJ)), so their values there deserve less trust. For two layers' loss by heat they put the products 0.4 to 1.1 eV (18 to 36%) below r²SCAN+rVV10's, where HSE06-D3(BJ) put them 0.3 eV above."}]}, {"quantity": "the precursor's binding energy on the first clean surface less that on the second, in eV, which is negative where the first binds it more strongly", "methods_and_checks": ["Plane-wave PAW DFT, on periodic slabs. Learned potentials quenched any glass and proposed the poses and paths, and r²SCAN+rVV10 refined the lowest, so it gives the structures, bond lengths and charges. The other functionals' energies are single points on those structures, with hybrids only where the slab has a gap. A lower pose or path may exist, and only a few sorts of first reaction were searched. This method's transition states missed our check against measurements: r²SCAN+rVV10 put 18 of 19, mostly of small molecules on silicon and metals, lower against the gas than experiments do, and was off by 0.38 eV on average (76% of their mean size, or 3.7 decades in a rate at 250 °C), and rev-vdW-DF2 by 0.30 eV (59%). A second check judged r²SCAN+rVV10's mean errors by pass marks that we fixed beforehand. Its measurements are mostly of small molecules, and its desorptions mostly of weakly bound ones, near 200 K. The 55 free-energy barriers to desorption from metals were 22% off, mostly too high, which passes, but is no better than guessing one value for all (rev-vdW-DF2 was 30% off, mostly too low, and misses). Without Au and Ag r²SCAN+rVV10's error is 32%, which would miss. The 31 on bare oxides and graphite were 18% off, which passes (rev-vdW-DF2 was 29% off, and misses). The 20 prefactors of desorption were 1.5 decades off, mostly too high, which only just passes, but is no better than guessing one value for all. The 16 free-energy barriers to a first reaction on metals were 26% off, mostly too low, which misses (rev-vdW-DF2 was 26% off, mostly too low, and misses). The 14 free-energy barriers to a layer's decomposition on metals were 51% off, mostly too high, which misses, and is no better than guessing one value for all (rev-vdW-DF2 was 50% off, and misses). The worst was four times too high, in a perfect layer that left its fragments no free site, and 3 more layers gave no value. The 10 chances that a precursor reacts at a collision were 4.2 decades off, too high in 8, which misses, and is no better than guessing one value for all (rev-vdW-DF2 was 4.0 decades off, too high in 8, and misses). About half of those references are our estimates from the dose that saturates a face, whereas the calculation is for its best site. The 12 chances that H₂ or CH₄ reacts at a collision with a metal were 1.6 decades off, too high in 12, which passes (rev-vdW-DF2 was 1.0 decades off, too high in 10, and passes). The 43 full layers' densities were 27% off, which misses. On metals the outcome was right for 42 of 43 molecules that react on heating, and 18 of 27 that leave whole, which misses. Another 5 of its slowest cases hadn't ended. No rate was checked for a precursor of Mo, Ru or Hf, on a native oxide, or for any precursor on a layer. These are calculated steps on ideal slabs, and no forecast of whether or where a film grows, even where the methods agree. A rule that we built on such steps called 22 of 50 published cases of selective deposition rightly (44%), where always saying “no selectivity” gets 25."], "members": [{"member": "Cu₂O(100) with 5.6 bridging OH per nm² (a model of copper's native oxide)", "note": "Its binding on oxidised Cu has these doubts. D3's coefficients for Ru switch near these structures, by a step of about 0.13 eV for each such atom, so HSE06-D3(BJ)'s values are less sure. Its binding on SiO₂ has these doubts. D3's coefficients for Ru switch near these structures, by a step of about 0.09 eV for each such atom, so HSE06-D3(BJ)'s values are less sure.", "r²SCAN+rVV10": 0.2, "rev-vdW-DF2": 0.36, "optB88-vdW": 0.4, "HSE06-D3(BJ)": 0.19}, {"member": "Si(100)-(2×1), with one H on each dimer atom", "note": "Its binding on H-terminated Si has these doubts. D3's coefficients for Ru switch near these structures, by a step of about 0.11 eV for each such atom, so HSE06-D3(BJ)'s values are less sure. Its binding on SiO₂ has these doubts. D3's coefficients for Ru switch near these structures, by a step of about 0.09 eV for each such atom, so HSE06-D3(BJ)'s values are less sure. Our H-terminated Si(100) is taken to keep all its H, but a dimer's loss of H₂ costs only 2.2 eV on average in r²SCAN+rVV10. So a hot face has some bare dimers, whose reactions are left out, and can outweigh those that are given.", "r²SCAN+rVV10": 0.76, "rev-vdW-DF2": 0.67, "optB88-vdW": 0.78, "HSE06-D3(BJ)": 0.68, "ωB97M-V": 0.7}, {"member": "a disordered RuO₂ layer on Ru(0001), with 3.8 OH per nm² (a model of ruthenium's native oxide)", "note": "Its binding on oxidised Ru has these doubts. The lowest pose, at -1.78 eV in r²SCAN+rVV10, has one of the molecule's own bonds open. It isn't taken as the bound molecule, as a reaction's path opens such a bond on its way. That can be easy, and a molecule that settles in that pose is held more firmly, and may face higher barriers, than is given. Its binding on SiO₂ has these doubts. D3's coefficients for Ru switch near these structures, by a step of about 0.09 eV for each such atom, so HSE06-D3(BJ)'s values are less sure.", "r²SCAN+rVV10": -0.18, "rev-vdW-DF2": 0.06, "optB88-vdW": 0.01}, {"member": "amorphous Si₃N₄ with 4.3 NH₂ and 4.3 NH per nm²", "note": "Its binding on Si₃N₄ has these doubts. D3's coefficients for Ru switch near these structures, by a step of about 0.10 eV for each such atom, so HSE06-D3(BJ)'s values are less sure. Its binding on SiO₂ has these doubts. D3's coefficients for Ru switch near these structures, by a step of about 0.09 eV for each such atom, so HSE06-D3(BJ)'s values are less sure.", "r²SCAN+rVV10": 0.3, "rev-vdW-DF2": 0.35, "optB88-vdW": 0.35, "HSE06-D3(BJ)": 0.23, "ωB97M-V": 0.21}, {"member": "amorphous WO₃ with 4.1 OH per nm² (a model of tungsten's native oxide)", "note": "Its binding on oxidised W has these doubts. D3's coefficients for W switch near these structures, by a step of about 0.13 eV for each such atom, so HSE06-D3(BJ)'s values are less sure. Its binding on SiO₂ has these doubts. D3's coefficients for Ru switch near these structures, by a step of about 0.09 eV for each such atom, so HSE06-D3(BJ)'s values are less sure.", "r²SCAN+rVV10": 0.07, "rev-vdW-DF2": 0.16, "optB88-vdW": 0.06, "HSE06-D3(BJ)": 0.13}, {"member": "bare C54-TiSi₂(001)", "note": "Its binding on TiSi₂(001) has these doubts. The face has rearranged under the bound molecule, in that 1 of its Si–Si bonds parted. The binding includes that, and no barrier to it was searched for. The bound molecule has a bond far longer than in the gas (Ru–O, by 92%), so it's only loosely called whole. Its binding, and the barriers that count from it, are those of a molecule that has already opened or partly come apart. Its binding on SiO₂ has these doubts. D3's coefficients for Ru switch near these structures, by a step of about 0.09 eV for each such atom, so HSE06-D3(BJ)'s values are less sure.", "r²SCAN+rVV10": -3.2, "rev-vdW-DF2": -3.05, "optB88-vdW": -2.81}, {"member": "bare Co(0001)", "note": "Its binding on Co(0001) has these doubts. The bound molecule comes within 2.4 Å of its periodic image, so its energy includes that contact. The bound molecule has a bond far longer than in the gas (Ru–O, by 110%), so it's only loosely called whole. Its binding, and the barriers that count from it, are those of a molecule that has already opened or partly come apart. Its binding on SiO₂ has these doubts. D3's coefficients for Ru switch near these structures, by a step of about 0.09 eV for each such atom, so HSE06-D3(BJ)'s values are less sure.", "r²SCAN+rVV10": -0.99, "rev-vdW-DF2": -0.57, "optB88-vdW": -0.15}, {"member": "bare Mo(110)", "note": "Its binding on Mo(110) has these doubts. The bound molecule has a bond far longer than in the gas (Ru–O, by 51%), so it's only loosely called whole. Its binding, and the barriers that count from it, are those of a molecule that has already opened or partly come apart. Its binding on SiO₂ has these doubts. D3's coefficients for Ru switch near these structures, by a step of about 0.09 eV for each such atom, so HSE06-D3(BJ)'s values are less sure.", "r²SCAN+rVV10": -4.24, "rev-vdW-DF2": -3.68, "optB88-vdW": -3.16}, {"member": "bare Pt(111)", "note": "Its binding on Pt(111) has these doubts. The bound molecule has a bond far longer than in the gas (Ru–O, by 115%), so it's only loosely called whole. Its binding, and the barriers that count from it, are those of a molecule that has already opened or partly come apart. Its binding on SiO₂ has these doubts. D3's coefficients for Ru switch near these structures, by a step of about 0.09 eV for each such atom, so HSE06-D3(BJ)'s values are less sure.", "r²SCAN+rVV10": -1.76, "rev-vdW-DF2": -1.1, "optB88-vdW": -0.78}, {"member": "bare Ru(0001)", "note": "Its binding on Ru(0001) has these doubts. The bound molecule has a bond far longer than in the gas (Ru–O, by 116%), so it's only loosely called whole. Its binding, and the barriers that count from it, are those of a molecule that has already opened or partly come apart. Its binding on SiO₂ has these doubts. D3's coefficients for Ru switch near these structures, by a step of about 0.09 eV for each such atom, so HSE06-D3(BJ)'s values are less sure.", "r²SCAN+rVV10": -2.98, "rev-vdW-DF2": -2.29, "optB88-vdW": -1.82}, {"member": "bare TiN(100)", "note": "Its binding on TiN(100) has these doubts. The bound molecule has a bond far longer than in the gas (Ru–O, by 87%), so it's only loosely called whole. Its binding, and the barriers that count from it, are those of a molecule that has already opened or partly come apart. Its binding on SiO₂ has these doubts. D3's coefficients for Ru switch near these structures, by a step of about 0.09 eV for each such atom, so HSE06-D3(BJ)'s values are less sure.", "r²SCAN+rVV10": -2.34, "rev-vdW-DF2": -1.75, "optB88-vdW": -1.84}, {"member": "bare W(110)", "note": "Its binding on W(110) has these doubts. The bound molecule comes within 2.6 Å of its periodic image, so its energy includes that contact. The bound molecule has a bond far longer than in the gas (Ru–O, by 78%), so it's only loosely called whole. Its binding, and the barriers that count from it, are those of a molecule that has already opened or partly come apart. Its binding on SiO₂ has these doubts. D3's coefficients for Ru switch near these structures, by a step of about 0.09 eV for each such atom, so HSE06-D3(BJ)'s values are less sure.", "r²SCAN+rVV10": -4.64, "rev-vdW-DF2": -3.93, "optB88-vdW": -3.21}, {"member": "bare cubic TaN(100), distorted", "note": "Its binding on TaN(100) has these doubts. The bound molecule has a bond far longer than in the gas (Ru–O, by 82%), so it's only loosely called whole. Its binding, and the barriers that count from it, are those of a molecule that has already opened or partly come apart. The single point of the bound molecule has a force of 0.54 eV/Å, where the run that made its structure had 0.03. That run had no spin, and the single point has moments. Its binding on SiO₂ has these doubts. D3's coefficients for Ru switch near these structures, by a step of about 0.09 eV for each such atom, so HSE06-D3(BJ)'s values are less sure. Our TaN(100) has only three planes, which may be too few. ", "rev-vdW-DF2": -2.79, "optB88-vdW": -2.8}, {"member": "wurtzite CoO(0001) with 5.7 bridging OH per nm² (a model of cobalt's native oxide)", "note": "Its binding on oxidised Co has these doubts. The lowest pose, at -1.67 eV in r²SCAN+rVV10, has one of the molecule's own bonds open. It isn't taken as the bound molecule, as a reaction's path opens such a bond on its way. That can be easy, and a molecule that settles in that pose is held more firmly, and may face higher barriers, than is given. D3's coefficients for Ru switch near these structures, by a step of about 0.12 eV for each such atom, so HSE06-D3(BJ)'s values are less sure. Its binding on SiO₂ has these doubts. D3's coefficients for Ru switch near these structures, by a step of about 0.09 eV for each such atom, so HSE06-D3(BJ)'s values are less sure. On the cobalt oxide, rev-vdW-DF2 and optB88-vdW nearly close the slab's gap (to 0.1 and 0.2 eV, against 0.9 in r²SCAN+rVV10 and 2.6 in HSE06-D3(BJ)), so their values there deserve less trust. For two layers' loss by heat they put the products 0.4 to 1.1 eV (18 to 36%) below r²SCAN+rVV10's, where HSE06-D3(BJ) put them 0.3 eV above.", "r²SCAN+rVV10": 0.17, "rev-vdW-DF2": 0.39, "optB88-vdW": 0.38, "HSE06-D3(BJ)": 0.25}]}]}